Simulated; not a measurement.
{"formula": "LaCuNb2O7Cl", "space_group": "Pbam", "property": "relaxed structure and formation energy", "method": {"name": "r²SCAN+U (U = 3 eV on Cu)", "program": "dft", "known_error": "On oxides, oxysalts and halides of mono- and divalent Cu in our tests, each left out of the fit of its elements' energies, it missed measured formation enthalpies by 0.02 eV per atom on average. Its competing phases and elements may have used any of our builds. Put on one zero, their energies agreed within 0.13 meV per atom in nine of ten, but about one magnetic run in fifty ended in another state."}, "notes": ["A learned potential took the relaxation's first steps, and DFT finished it. No distortion of lower symmetry was looked for, except any that an order of spins or orbitals brings, so the crystal may be unstable against one.", "The hull is built from a list of measured and predicted phases of these elements, in the same method. Most of those were relaxed by a learned potential and then loosely by DFT, which in a few left the potential's cell as it was.", "The energies of the metals with a U, and of O₂, F₂ and Cl₂, each have a shift that is fitted to measured formation enthalpies.", "A label such as O1 counts that element's sites, in the structure's order.", "The relaxed crystal is itself among the listed phases, one from the Materials Project.", "In our tests on ten oxides and oxychlorides of divalent Cu, the gap in r²SCAN with a U missed measured ones by 0.4 eV on average, and was from 1.0 too narrow to 0.4 too wide.", "r²SCAN+U can choose the wrong magnetic order, or give one to a crystal that really has none."], "caution": "Some of these results are doubtful; see the notes after them.", "values": {"formation_energy_eV_per_atom": -2.768, "energy_above_hull_meV_per_atom": 31, "band_gap_eV": 1.52, "gap_is_direct": false, "least_direct_gap_eV": 1.84, "density_g_per_cm3": 5.01, "volume_Å3_per_atom": 14.8, "magnetic_order": "ferromagnetic", "kind_of_order_is_decided_in_this_method": false, "net_moment_μB_per_formula_unit": 1.0, "dimensions_of_bonding": 3, "is_polar": false, "nearest_neighbours_Å": {"Nb–O": 1.77, "Cu–O": 1.86, "Cu–Cl": 2.38, "La–O": 2.48}, "neighbours": {"La": "12 O at 2.48 to 3.02 Å [LaO₁₂ cuboctahedron]", "Cu": "2 O at 1.86 Å (174° apart) and 4 Cl (2 at 2.38 to 2.39 and 2 at 3.18 to 3.19 Å) [CuO₂Cl₂ square]", "Nb": "6 O (5 at 1.77 to 2.03 and 1 at 2.29 Å) [NbO₆ octahedron, uneven bonds, angles 77 to 103°]", "O1 and O5": "2 Nb at 1.96 to 1.99 Å (154 to 171° apart) and 2 La at 2.66 to 2.81 Å", "O2": "2 Nb at 2.03 Å (143° apart) and 2 La at 2.59 Å", "O3": "2 Nb at 2.29 Å and 4 La (2 at 2.48 and 2 at 3.02 Å)", "O4": "1 Nb at 1.77 Å and 1 Cu at 1.86 Å (Nb–O–Cu 171°)", "Cl": "4 Cu (2 at 2.38 to 2.39 and 2 at 3.18 to 3.19 Å, the nearest two 110° apart)"}, "shortest_distances_of_other_pairs_Å": {"La–Nb": 3.52, "Cu–Cu": 3.6, "Cu–Nb": 3.62, "La–La": 3.73, "Nb–Nb": 3.85}, "lowest_mixture_of_other_formulas": [{"formula": "LaNb3O9", "space_group": "P2_1/m", "share_of_atoms": 0.542, "formation_energy_eV_per_atom": -3.243, "structure_is_from": "Alexandria"}, {"formula": "LaNbO4", "space_group": "C2/c", "share_of_atoms": 0.25, "formation_energy_eV_per_atom": -3.523, "structure_is_from": "the Materials Project"}, {"formula": "CuCl2", "space_group": "C2/m", "share_of_atoms": 0.125, "formation_energy_eV_per_atom": -0.75, "structure_is_from": "the Materials Project"}, {"formula": "CuO", "space_group": "C2/c", "share_of_atoms": 0.083, "formation_energy_eV_per_atom": -0.813, "structure_is_from": "the Materials Project"}], "energy_above_that_mixture_meV_per_atom": 31}, "structure": {"cell": {"a": 7.761, "b": 7.775, "c": 11.77}, "sites": [["La", "4g", 0, 0.2398, 0], ["Cu", "4h", 0.2317, 0.494, 0.5], ["Nb", "8i", 0.248, 0.5001, 0.1923], ["O", "4e", 0, 0, 0.179], ["O", "4f", 0, 0.5, 0.1378], ["O", "4g", 0.2105, 1, 0], ["O", "8i", 0.2216, 0.4998, 0.342], ["O", "8i", 0.2499, 0.75, 0.1544], ["Cl", "4h", 0.0739, 0.2317, 0.5]], "relaxed_in": "r²SCAN+U (U = 3 eV on Cu)", "before_relaxation": {"source": "a calculated one from the Open Quantum Materials Database", "space_group": "Pbam", "cell": {"a": 7.795, "b": 7.815, "c": 11.809}, "sites": [["La", "4g", 0, 0.2378, 0], ["Cu", "4h", 0.2354, 0.4935, 0.5], ["Nb", "8i", 0.2475, 0.5, 0.1923], ["O", "4e", 0, 0, 0.1797], ["O", "4f", 0, 0.5, 0.1356], ["O", "4g", 0.2058, 0.9997, 0], ["O", "8i", 0.2231, 0.4995, 0.3441], ["O", "8i", 0.2497, 0.75, 0.1533], ["Cl", "4h", 0.0759, 0.2332, 0.5]]}}, "notes_on_the_results": {"notes": ["Another state ties with parallel spins, which are shown by convention.", "Through its 12 O, La shares faces with 4 La and 8 Nb, and corners with 4 La. Through its 2 O and 4 Cl, Cu shares edges with 4 Cu, and corners with 4 Cu (Cu–Cl–Cu 154 to 171°) and 2 Nb. Through its 6 O, Nb shares faces with 4 La, and corners with 1 Cu and 5 Nb (Nb–O–Nb 143 to 171°).", "The formation energy is relative to double hcp La, Cu's fitted energy, bcc Nb, O₂'s fitted energy and Cl₂'s fitted energy.", "Another structure of this formula, one from the Materials Project in space group Pmm2, lies 11 meV per atom above the crystal.", "Another structure of this formula, one from the Materials Project in space group P4/mmm, lies 15 meV per atom above the crystal.", "The magnetic order is undecided, since the lowest states are too close to rank with confidence.", "The gap depends on the order: in r²SCAN+U and on the same k-points, another state, with opposed spins and no net moment, has a gap that is 0.11 eV wider.", "Occupations of the d shells' natural orbitals, out of 1 for each spin, with U = 3 eV on Cu: Cu, majority 1.00, 0.99 × 3, 0.98 and minority 1.00, 0.99 × 3, 0.37.", "The electrons with a U may settle in several states, and this is the lowest that a search found in this cell.", "The band gap runs from the top of the valence bands at the zone-boundary point k = (0, 0, 0.5) in the majority spin to the bottom of the conduction bands at Γ in the other. At their nearest, the two edges' k-points lie 0.27 Å⁻¹ apart. The least direct gap within one spin lies at the zone-boundary point k = (0, 0, 0.5). Here k is in the reciprocal axes of the conventional cell."]}, "run_times": {"relaxation_and_ground_state": ["The learned potential PET-MAD, first guess at the structure, which DFT may not use (48 atoms): 11 s on 4 vCPUs (Intel Xeon).", "r²SCAN+U single point, 20 runs (spin-polarised): from 16 s (48 atoms, 16 k-points, light settings) to 84 s (96 atoms, 32 k-points) on 16 vCPUs (AMD EPYC), summing to 11 min.", "r²SCAN+U single point, 3 runs (48 atoms, light settings): from 23 s (18 k-points) to 28 s (8 k-points, spin-polarised) on 4 vCPUs (AMD EPYC), summing to 79 s.", "r²SCAN+U search for the lowest filling of the orbitals, 2 runs (48 atoms, 4 k-points, spin-polarised, light settings): 42 to 68 s each on 4 vCPUs (AMD EPYC).", "r²SCAN+U relaxation (48 atoms, 18 k-points, spin-polarised, 6 steps): 56 s on 16 vCPUs (AMD EPYC).", "r²SCAN+U single point with band energies, 2 runs (48 atoms, 64 k-points, spin-polarised): 60 s (bands at 13 k-points) and 1.7 min (bands at 36 k-points) on 16 vCPUs (AMD EPYC).", "Together these used 4.2 vCPU-hours."]}}